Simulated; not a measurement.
{"formula": "Rb2PuZrSe4", "space_group": "P2/m", "property": "band gap", "method": {"name": "HSE06, without phonons or spin–orbit coupling", "program": "dft", "known_error": "In our tests HSE06 left no gap in two magnets that are measured to have one of about 1 eV or more."}, "notes": ["The calculation keeps the crystal's symmetry, so it could miss a gap that needs orbitals or charges to order, or atoms to pair.", "The remaining notes are on the crystal's structure and ground state.", "A partly filled 5f shell has several states in r²SCAN, and a calculation can end in one that is up to 0.1 eV per atom above the lowest, with another gap and another ranking of the magnetic orders. In our tests, r²SCAN's volumes for metals with moments on plutonium ran from 6% too small to 10% too large.", "The ground state's moments on plutonium are the spins alone, without the orbital moments that spin–orbit coupling brings. The real moments on plutonium, and their order, may be quite different, and in many such metals they vanish.", "DFT can miss strong correlation in the 5f bands of plutonium, so the real states at the Fermi level may be quite different.", "r²SCAN+rVV10 can give a metal moments that are too large, or that the real one lacks, and can choose the wrong order."], "caution": "The crystal's structure or ground state is in some doubt; see the notes after the results.", "structure": {"cell": {"a": 7.212, "b": 4.107, "c": 8.245, "beta": 106.59}, "sites": [["Rb", "1a", 0, 0, 0], ["Rb", "1e", 0.5, 0.5, 0], ["Pu", "1f", 0, 0.5, 0.5], ["Zr", "1g", 0.5, 0, 0.5], ["Se", "2m", 0.2516, 0, 0.6994], ["Se", "2n", 0.2852, 0.5, 0.3063]], "relaxed_in": "r²SCAN+rVV10", "starting_structure": "a calculated one from the Alexandria database"}, "values": {"band_gap_eV": 0.0}, "ground_state": {"method": "r²SCAN+rVV10", "program": "dft", "energy_above_hull_meV_per_atom": 28, "band_gap_eV": 0.0, "band_gap_with_spin_orbit_eV": 0.0, "magnetic_order": "antiferromagnetic", "kind_of_order_is_decided_in_this_method": false}, "notes_on_the_results": {"notes": ["The remaining notes are on the crystal's structure and ground state.", "The magnetic order is undecided, since the lowest states are too close to rank with confidence."]}, "run_times": {"this_property": ["HSE06 single point with band energies, 2 runs (16 atoms, 40 k-points, bands at 11 k-points, spin-polarised): 38 to 72 min each on 32 vCPUs (Intel Xeon).", "PBEsol+U single point, 3 runs (16 atoms, 6 k-points, spin-polarised): 18 s to 3.0 min each on 4 vCPUs (Intel Xeon), summing to 3.7 min.", "PBEsol+U search for the lowest filling of the orbitals (16 atoms, 6 k-points, spin-polarised, light settings): 5.1 min on 4 vCPUs (Intel Xeon).", "Together these used 59 vCPU-hours."]}}